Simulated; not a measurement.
{"series": "ZrO2 with 1 X on cation sites and 1 anion vacancy, in a cell of 32 formula units, as a (111) film at +3% strain", "what_changes": "the element X", "about": "These values are gathered from the members' own records, and the series may have further members that aren't given here. A pair of members is compared in the methods that have both. The methods disagree on it if two put it in opposite orders, each by more than any stated margin, and it's otherwise too close to tell if one is within that margin. Signs are counted likewise. A percentage is null where the mean size is within the margin. Agreement between methods doesn't show that they're right.", "quantities": [{"quantity": "the monoclinic (P2₁/c) phase's energy over that of the polar phase in the film's named orientation, in meV per formula unit"}, {"quantity": "the tetragonal (P4₂/nmc) phase's energy over that of the polar phase in the film's named orientation, in meV per formula unit"}, {"quantity": "the best-oriented polar phase's energy over that of the polar phase in the film's named orientation, in meV per formula unit"}, {"quantity": "the polar phase's gap, in eV", "methods_and_checks": ["DFT, from structures that the learned potential PET-MAD proposed. Each semilocal functional has its own relaxations, and any other method is a single point on those of r²SCAN+rVV10. A film is a bulk cell, strained from its own composition's stress-free polar phase. The gap counts a defect's level. The nearest checks against measurements follow. The HSE06 gap, against a film of Hf0.5Zr0.5O2: 6% too high on 1 value (mark 10%). This met our marks."], "agreement": {"margin": 0.03, "all methods": {"on_each_pair's_order": {"agree": 4, "disagree": 1, "too_close_to_tell": 1}}}}, {"quantity": "the barrier to uniform reversal across the cation planes, in meV per formula unit"}, {"quantity": "the barrier on the lowest free path found, in meV per formula unit"}, {"quantity": "the polarisation that reverses across the cation planes, in μC/cm²", "methods_and_checks": ["DFT, from structures that the learned potential PET-MAD proposed. Each semilocal functional has its own relaxations, and any other method is a single point on those of r²SCAN+rVV10. A film is a bulk cell, strained from its own composition's stress-free polar phase. The nearest checks against measurements follow, for r²SCAN+rVV10. The polarisation by the tetragonal route, against spontaneous ones inferred from Y-doped HfO2 films: 12% off on 3 values (mark 20%). This met our marks. That polarisation, against √3 times the remanent one of (111) HfO2 films with Ce, Y or Zr: 2.1 times as large on 5 values (mark 20%); the changes are 46% off; 2 of 2 go the right way. This missed our marks. A remanent value counts only the part of a film that is polar and switches."]}]}